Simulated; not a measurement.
{"formula": "Ba4ZrTi3O12", "space_group": "I4mm", "property": "Seebeck coefficient against doping and temperature", "of": {"carriers": "holes"}, "method": {"name": "Boltzmann equation at a constant relaxation time, on r²SCAN's bands with spin–orbit coupling", "program": "The DFT code and BoltzTraP2 26.3.1"}, "notes": ["BoltzTraP2 interpolated the bands from 119 k-points that symmetry leaves distinct, and misses further points near the edges by about 1 meV.", "Each mass is that of one parabolic band with as many holes and the same conductivity or Seebeck coefficient.", "While one sign of carrier conducts, the coefficient depends on how the relaxation time changes with energy, and not on its length. The second set of values has scattering in proportion to the density of states, which in doped crystals missed measurements by more, nearly always falling short, and sometimes had the wrong sign.", "Doping only moves the Fermi level in the static crystal's bands, which is crude at 10²¹ per cm³. Phonon drag and polarons are left out, and whether the crystal can be so doped or so heated isn't calculated.", "The remaining notes are on the crystal's structure and ground state.", "The gap in r²SCAN is typically 20 to 30% too narrow, by our tests."], "caution": "Some of these results are doubtful; see the notes after them.", "structure": {"cell": {"a": 8.073, "c": 8.209}, "sites": [["Ba", "8c", 0.2493, 0.2493, 0], ["Zr", "2a", 0, 0, 0.2525], ["Ti", "2a", 0, 0, 0.7505], ["Ti", "4b", 0, 0.5, 0.2376], ["O", "2a", 0, 0, -0.0004], ["O", "2a", 0, 0, 0.5147], ["O", "4b", 0, 0.5, 0.0163], ["O", "8d", 0.2496, 0, 0.7561], ["O", "8d", 0.2585, 0, 0.2594]], "relaxed_in": "r²SCAN", "starting_structure": "an ordered model of a disordered alloy, made by putting other elements into a structure from the Materials Project or the Crystallography Open Database and relaxing it with the learned potential PET-OMat"}, "values": {"net_doping_per_cm3": [1e+18, 1e+19, 1e+20, 1e+21], "seebeck_coefficient_microvolt_per_K": {"300 K": [642, 444, 252, 84], "600 K": [731, 532, 336, 154], "900 K": [785, 587, 389, 200]}, "seebeck_coefficient_with_scattering_by_density_of_states_microvolt_per_K": {"300 K": [579, 383, 200, 63], "600 K": [678, 479, 284, 101], "900 K": [725, 527, 330, 138]}, "seebeck_coefficient_by_axis_microvolt_per_K": {"a": {"300 K": [642, 445, 252, 82], "600 K": [724, 525, 328, 141], "900 K": [770, 571, 374, 182]}, "c": {"300 K": [595, 399, 218, 361], "600 K": [972, 774, 580, 375], "900 K": [965, 766, 566, 352]}}, "conductivity_over_relaxation_time_1e18_per_ohm_m_s": {"300 K": [0.016, 0.16, 1.6, 14], "600 K": [0.014, 0.14, 1.4, 13], "900 K": [0.012, 0.12, 1.2, 11]}, "conductivity_over_relaxation_time_by_axis_1e18_per_ohm_m_s": {"a": {"300 K": [0.024, 0.24, 2.4, 21], "600 K": [0.021, 0.21, 2.0, 18], "900 K": [0.017, 0.17, 1.6, 15]}, "c": {"300 K": [0.00052, 0.0051, 0.043, 0.3], "600 K": [0.0012, 0.012, 0.12, 2.0], "900 K": [0.0028, 0.028, 0.29, 3.6]}}, "fermi_level_below_the_valence_band_top_eV": {"300 K": [-0.13, -0.07, 0.0, 0.1], "600 K": [-0.31, -0.19, -0.07, 0.08], "900 K": [-0.53, -0.35, -0.17, 0.03]}, "conductivity_mass_in_electron_masses": {"300 K": [1.7, 1.7, 1.8, 2.0], "600 K": [2.0, 2.0, 2.0, 2.2], "900 K": [2.3, 2.3, 2.4, 2.5]}, "seebeck_mass_in_electron_masses": {"300 K": [3.2, 3.2, 3.2, 3.0], "600 K": [3.1, 3.1, 3.1, 3.2], "900 K": [3.2, 3.2, 3.2, 3.2]}, "highest_power_factor_over_relaxation_time_1e10_W_per_m_K2_s": {"300 K": 13, "600 K": 30, "900 K": 44}, "doping_at_that_power_factor_per_cm3": {"300 K": 4e+20, "600 K": 1e+21, "900 K": 1e+21}, "seebeck_coefficient_at_that_power_factor_microvolt_per_K": {"300 K": 154, "600 K": 154, "900 K": 200}, "gap_of_these_bands_eV": 2.47}, "ground_state": {"method": "r²SCAN", "program": "dft", "energy_above_hull_meV_per_atom": 7, "magnetic_order": "none"}, "notes_on_the_results": {"notes": ["The bands have a gap of 2.47 eV, against a gap of 2.47 eV without spin–orbit coupling.", "Within 0.3 eV of their top, the valence bands have maxima at the zone-boundary point k = (0, 0, 1) (one valley), at the zone-boundary point k = (0, 0, 1) (one valley, shared by 2 bands, 0.19 eV lower) and at Γ (one valley, shared by 2 bands, 0.23 eV lower). Here k is in the reciprocal axes of the conventional cell. Valleys with a barrier of under 15 meV between them count as one.", "The values without an axis are for grains of all orientations side by side. It can conduct under 5% as well along c as it does at best, so the coefficient there is of little use.", "The highest power factor is sought among the dopings of 10¹⁷ to 10²¹ per cm³ that give the coefficient the carriers' own sign, and leave the Fermi level within 0.5 eV of the gap. At 600 and 900 K it is still rising at one of those limits."], "on_the_method": {"known_error": "In our only tests with gaps over 1 eV in r²SCAN, on three oxides and TiCoSb, whose gaps reach 2.2 eV, it fell short of all 14 measured coefficients, typically by a third."}}, "run_times": {"this_property": ["r²SCAN+SOC single point with band energies, 3 runs (20 atoms, 32 k-points): from 30 s (bands at 30 k-points) to 73 s (bands at 86 k-points) on 16 vCPUs (AMD EPYC), summing to 2.2 min.", "BoltzTraP2, band interpolation and Boltzmann transport (20 atoms, 36 bands, 119 irreducible k-points): 13 s on 4 vCPUs (AMD EPYC).", "BoltzTraP2, band interpolation and search for valleys (20 atoms, 36 bands, 119 irreducible k-points): 3 s on 4 vCPUs (AMD EPYC).", "Together these used 37 vCPU-minutes."]}}